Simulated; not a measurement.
{"step": "HF* → F* + H*", "face": "θ-CuAl₂(001)", "about": "Part of a network of reactions for the thermal atomic layer deposition of CuAl2 on itself. The slab was cut from the crystal at rev-vdW-DF2's lattice (a = 6.044, c = 4.870 Å), and is 7.1 Å thick, with its lowest 55% of atoms held and Al outermost. In rev-vdW-DF2 it had the lowest surface energy of 29 endings of 9 low-index faces that aren't polar, each in its smallest cell, at chemical potentials midway between those of the film's equilibria with its two neighbouring solids. In rev-vdW-DF2's tests of this slab with Cl, CO and an adatom, a finer k-mesh than the energies' moved an energy of adsorption by up to 0.07 eV (5.8%), a wider cell (where the site was the same) by 0.02 eV (1.8%), and more held layers by 0.10 eV (8.0%), where the percentages are of those energies' mean size. The film is taken to be this form of the crystal, though it may grow in another, or be amorphous.", "method": "Plane-wave PAW DFT in our DFT code. rev-vdW-DF2 made the structures and vibrations, from starts that learned potentials proposed, and r²SCAN+rVV10, optB88-vdW and RPBE are single points on those structures. optB88-vdW is close kin to rev-vdW-DF2, so their agreement shows little, and RPBE has no dispersion, so it binds large fragments too weakly. A star marks what is adsorbed. Each fragment is alone in its cell on a clean face, where a film that grows is crowded and rough. Energies are electronic, with no zero-point energy unless they say so. The slab is Al64Cu24, with its lowest 48 atoms held, in a cell of 1.46 nm² by 22.5 Å, with a dipole correction. Its k-mesh is 3×3 for structures and 3×3 for energies, which are extrapolated from a Gaussian smearing of 0.2 eV. Each energy had a search for lower electronic states. rev-vdW-DF2's also tested for a magnet, and the other methods have spin only where it found one. Wavenumbers are with the slab held still, so by the reduced mass the stretch of a bond to one of its atoms is too low, by up to about half where that atom is much the lighter. Reactants and products are each at their lowest found, and apart, from runs that aren't among those timed here. Free molecules and solids were relaxed in rev-vdW-DF2 too, in cells and meshes of their own, and each method has one cutoff for them and the slab. Atoms count as bonded within 1.22 times the sum of their covalent radii plus 0.1 Å, and hollows of different stacking aren't told apart.", "search": "The learned potential PET-MAD began 18 scans and 40 guesses with the bonds half made, and refined the lowest, which it also tried at 24 other places. Another learned potential climbed from 32 copies of the lowest tops. DFT tried 4 of the lowest paths, and a lower one may exist. Moves between sites and conformers are taken to be faster than the step. One calculator jumped between all these structures, which is the likely cause of any warning on its trajectory's energy.", "known_errors": ["Against 15 barriers of small molecules on Ru, Rh, Ir and NiAl, derived from measurements (three are those of functionals that match molecular beams, one of them RPBE), the mean absolute error was 0.41 eV (46% of the mean size) in rev-vdW-DF2, 0.50 (55%) in r²SCAN+rVV10, 0.35 (39%) in optB88-vdW and 0.16 (18%) in RPBE. On average rev-vdW-DF2 put the 7 from the gas 0.56 eV (77%) too low, the 5 splittings on the surface 0.29 eV (31%) too low and the 3 recombinations 0.28 eV (22%) too high. In rev-vdW-DF2, 29 differences between them of over 0.2 eV (0.87 on average) were 58% off, and 86% had the right sign. So rev-vdW-DF2 missed our pass mark (0.2 eV and 25%, with differences under 50% off and 85% right in sign). RPBE met it. Trends between faces are barely tested. No measured case had a halogen, a precursor or a large ligand, or was on Mo or a silicide.", "A random 162 steps were searched again on PET-MAD alone, about three times as hard and from another seed. In rev-vdW-DF2 its top was over 0.1 eV lower (about 14% of a typical barrier) in 24, and that much higher in 11. Only 10 of the lower ones were converged saddles that lead to the products, and those were at most 0.5 eV lower.", "As a test of the program alone, VASP made r²SCAN+rVV10 single points on the same structures for 1099 steps of smaller fragments without spin. Its barriers differed from our DFT code's by a mean 0.004 eV (0.6% of their mean size), and by at most 0.03."], "outcome": "The top is a saddle that was converged on DFT's forces, with a negative curvature along its mode. DFT relaxations from its two sides gave the structures before and after it. Those could stop at 0.05 eV/Å, so either may be a shelf and no true minimum. The saddle's mode hardly changes the reacting F–H distance, so it's mainly another motion, such as a turn, a slide or an approach to the slab.", "top_above_the_reactants_eV": {"rev-vdW-DF2": 0.02, "r²SCAN+rVV10": 0.04, "optB88-vdW": 0.02, "RPBE": 0.01, "range": "0.03 eV, of values near zero (0.02 eV without RPBE)"}, "top_above_the_free_molecule_eV": {"rev-vdW-DF2": -0.17, "r²SCAN+rVV10": -0.21, "optB88-vdW": -0.18, "RPBE": 0.01, "range": "0.22 eV, 154% of their mean size (0.04 eV without RPBE)", "signs": "too near zero to tell"}, "reaction_energy_eV": {"rev-vdW-DF2": -1.64, "r²SCAN+rVV10": -1.6, "optB88-vdW": -1.82, "RPBE": -1.59, "range": "0.23 eV, 14% of their mean size (0.22 eV without RPBE)", "signs": "agree"}, "rates": {"about": "By transition-state theory, at kT/h over the highest in free energy of the top and the two sides, with no tunnelling, diffusion or count of equivalent paths. Where two fragments meet, a constant is per site, and is to be multiplied by both coverages. The adsorbate's atoms vibrate harmonically on a rigid slab, with imaginary modes and those under 50 cm⁻¹ raised to that, which understates the entropy of what is loosely bound.", "°C": [200, 300, 400], "forward": {"rev-vdW-DF2_zero_point_change_to_the_top_eV": 0.01, "rev-vdW-DF2_prefactor_over_the_top_at_300_°C_per_s": "6.2e+12", "log10_rate_constant_per_s": {"rev-vdW-DF2": [12.4, 12.5, 12.6], "r²SCAN+rVV10": [12.2, 12.4, 12.5], "optB88-vdW": [12.4, 12.5, 12.6], "RPBE": [12.6, 12.7, 12.7], "range": [0.4, 0.3, 0.2], "range_without_RPBE": [0.2, 0.1, 0.1]}}, "backward": {"rev-vdW-DF2_zero_point_change_to_the_top_eV": 0.06, "rev-vdW-DF2_prefactor_over_the_top_at_300_°C_per_s": "3.1e+13", "log10_rate_constant_per_s": {"rev-vdW-DF2": [-4.9, -1.6, 0.7], "r²SCAN+rVV10": [-4.7, -1.5, 0.8], "optB88-vdW": [-6.8, -3.2, -0.7], "RPBE": [-4.2, -1.1, 1.1], "range": [2.6, 2.1, 1.8], "range_without_RPBE": [2.1, 1.7, 1.5]}}, "from_the_gas": {"about": "Of an ideal gas that is trapped at every collision, and then either leaves or takes this step, on 15 sites a nm².", "collisions_per_site_and_s_at_10_Pa": [18000.0, 16000.0, 15000.0], "log10_chance_per_collision": {"rev-vdW-DF2": [-0.2, -0.3, -0.4], "r²SCAN+rVV10": [-0.1, -0.2, -0.2], "optB88-vdW": [-0.2, -0.3, -0.3], "RPBE": [-1.7, -1.6, -1.5], "range": [1.6, 1.4, 1.3], "range_without_RPBE": [0.1, 0.1, 0.2]}}}, "in_rev-vdW-DF2": {"apart": {"HF*": "F to 1 Al", "F*": "F to 1 Al", "H*": "H to 1 Al"}, "along_the_path": {"before": {"eV_against_the_top_on_the_structures_mesh": -0.05, "parting_F1–H2_Å": 0.95, "bonded": "no bond to the slab"}, "top": {"eV_against_the_top_on_the_structures_mesh": 0.0, "parting_F1–H2_Å": 0.95, "bonded": "no bond to the slab"}, "after": {"eV_against_the_top_on_the_structures_mesh": -1.67, "parting_F1–H2_Å": 2.63, "bonded": "F to 1 Al; H to 2 Al"}}, "at_the_top": {"bonds_to_the_slab_Å": "none, and the nearest contact is 2.62 Å", "own_bonds_Å": {"F1–H2": 0.95}, "bader_charge_e": -0.12, "bader_charges_e": {"F1": -0.76, "H2": 0.65}, "work_function_eV": {"clean": 4.06, "with_it": 4.19}, "largest_move_of_a_slab_atom_Å": 0.08, "wavenumbers_cm-1": "77i 42 85 167 443 3447", "structure_Å": "F1 0.00 0.00 2.38; H2 -0.79 -0.13 1.85"}}, "notes": ["No barrier was sought between the gas and its adsorbed state."], "run_times": ["a search for a fragment's poses with the learned potential PET-MAD (90 atoms): 244 s on 16 vCPUs (AMD EPYC).", "a search for a step's saddles with the learned potential PET-MAD (90 atoms): 849 s on 16 vCPUs (AMD EPYC).", "rev-vdW-DF2 search for a saddle and its ends in our DFT code, with the learned potential PET-MAD choosing the steps, 2 runs (90 atoms): 993 to 1,532 s each on 16 vCPUs (AMD EPYC).", "rev-vdW-DF2 relaxation of a slab in our DFT code (88 atoms): 45 s on 16 vCPUs (AMD EPYC).", "rev-vdW-DF2 single point on a slab in our DFT code, with a search for lower electronic states, 3 runs (88 to 90 atoms): 23 to 305 s each on 16 vCPUs (AMD EPYC, Intel Xeon).", "r²SCAN+rVV10 single point on a slab in our DFT code, with a search for lower electronic states, 2 runs (88 to 90 atoms): 96 to 205 s each on 16 vCPUs (AMD EPYC).", "optB88-vdW single point on a slab in our DFT code, with a search for lower electronic states, 2 runs (88 to 90 atoms): 29 to 65 s each on 16 vCPUs (AMD EPYC).", "RPBE single point on a slab in our DFT code, with a search for lower electronic states, 2 runs (88 to 90 atoms): 28 to 41 s each on 16 vCPUs (AMD EPYC).", "searches for saddles and their ends with a learned potential, and not DFT (90 atoms): 30 s on one shared H100.", "rev-vdW-DF2 force constants of an adsorbate by finite differences in our DFT code (90 atoms): 371 s on 16 vCPUs (AMD EPYC)."]}